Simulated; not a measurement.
{"formula": "BiSCl", "space_group": "Pnma", "property": "the gap in a hybrid that is tuned to an exact condition in this crystal", "method": {"name": "an optimally tuned hybrid, starting from the crystal as relaxed in r²SCAN+rVV10", "program": "Our DFT code; Quantum ESPRESSO 7.5 and the patched development version 8.0dev_s227 for the tuning; Wannier90 4.0.3", "run_in": "an optimally tuned hybrid with spin–orbit coupling", "in_general": "It is a PBE-based variant of Wing et al.'s hybrid (arXiv:2012.03278). Exact exchange has a share 1/ε∞ at long range. At short range it is tuned until removing an electron from a valence Wannier function costs its level's depth. Elements beyond Ni bring spin–orbit coupling. On 16 simple solids' measured cells, ours missed measured gaps by 0.13 eV on average, 0.4 at worst, allowing for omitted zero-point motion. Quantum ESPRESSO gives the energies, Wannier90 the function, pydefect the images' term and our DFT code the bands. Our own scripts find the share and the function's level and spread, and take spin–orbit coupling and off-mesh edges from a simpler hybrid.", "caveats": ["With r²SCAN's permittivity in place of a hybrid's, this version's gaps lay 0.1 eV under the published method's on average in 16 solids, and 0.3 eV under at most."]}, "notes": ["The crystal as relaxed in r²SCAN+rVV10 was calculated, with no atom moved, in a hybrid based on PBE whose share of exact exchange changes smoothly with the distance between electrons, from one value to another, and is half-way at 1.3 Å. That distance, set by a range parameter of 0.2 per bohr, is held fixed. Quantum ESPRESSO and Wannier90 tuned the share, and our DFT code gave the bands.", "The share at short range was tuned on a Wannier function of the topmost isolated valence bands (6 per formula unit). Of the functions nearest to S, which make up 80% of the levels near the valence top, it had the highest mean level in a first trial. Its centre is 0.44 Å from S, and its spread is 3.60 Å².", "None of the solids behind this hybrid's stated error has an element beyond Ba, so its error here may be larger."], "values": {"band_gap_by_the_optimally_tuned_hybrid_in_eV": 2.11, "excess_of_the_least_direct_gap_over_the_band_gap_by_the_optimally_tuned_hybrid_in_eV": 0.09, "tuned_share_of_exact_exchange_at_short_range_in_%": 21.2, "spread_of_the_Wannier_function_that_it's_tuned_on_in_Å²": 3.6}, "structure": {"cell": {"a": 7.815, "b": 3.99, "c": 9.898}, "sites": [["Bi", "4c", 0.1394, 0.25, 0.1342], ["S", "4c", 0.3225, 0.25, 0.451], ["Cl", "4c", 0.0175, 0.25, 0.6909]], "relaxed_in": "r²SCAN+rVV10", "starting_structure": "a measured one from the Crystallography Open Database"}, "notes_on_the_results": {"notes": ["At long range the share is 14.9%, the inverse of the electronic permittivity, which by perturbation theory in r²SCAN is 6.70, the mean of the principal values 5.59, 6.57 and 7.93.", "In exact theory, taking an electron out of the highest filled level costs just that level's depth. A solid's bands are too spread out to show whether a hybrid obeys this, so it is asked of the function. In a cell of 48 atoms, with 0.29 eV added for the hole's periodic images, taking the electron out cost 0.02 eV more than the depth at a share of 20%, and 0.09 eV less than the depth at a share of 26%. A straight line through those gives the tuned share, 21.2%. An error of a tenth in the images' term would move that by 1.5 points.", "Band gap in the tuned hybrid, with spin–orbit coupling: 2.11 eV, indirect, from a point near k = (0, 0.17, 0) to Γ. At their nearest, the two edges' k-points lie 0.26 Å⁻¹ apart. The least direct gap is 2.20 eV, at Γ. Without the coupling the band gap is 2.77 eV. The change that the coupling makes was found on a coarser k-mesh. Here k is in the reciprocal axes of the conventional cell."]}, "run_times": {"this_calculation": ["Our DFT code, r²SCAN DFPT permittivity and Born charges with their ground state (12 atoms, 60 k-points, further k-points of its own for the field's response): 34 s on 16 vCPUs (AMD EPYC).", "pydefect, image-charge correction: 1 s on 4 vCPUs (AMD EPYC).", "Our DFT code, PBE-based global hybrid single point with band energies, 2 runs (12 atoms): 36 s (32 k-points, bands at 2 k-points) and 39 s (20 k-points, bands at 4 k-points) on 16 vCPUs (AMD EPYC).", "Our DFT code, range-separated hybrid single point, 2 runs (12 atoms): 20 s (20 k-points) and 25 s (32 k-points) on 16 vCPUs.", "Our DFT code, r²SCAN+SOC single point with band energies (12 atoms, 24 k-points, with a search for the band edges over many further k-points): 30 s on 16 vCPUs (AMD EPYC).", "Our DFT code, PBE-based global hybrid+SOC single point with band energies (12 atoms, 20 k-points, bands at 1 k-point): 4.4 min on 16 vCPUs (AMD EPYC)."]}}